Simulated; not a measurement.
{"material": "amorphous SiO₂/largely crystalline HfO₂ with an oxide layer of 50% La and 50% Pa", "family": "dipole layers between amorphous silica and largely crystalline hafnia", "design": {"dopant": "La", "codopant": "Pa", "share": 50}, "added_cations_1e14_per_cm2": {"La": 3.63, "Pa": 3.63}, "method": "Learned potentials made this structure. NEP89 quenched the two films, and PET-MAD relaxed them, and then, with every mass set to 25 u, melted the middle of the stack at 5000 K, held it at 3200 K for 4.5 ps, cooled it to 1400 K in 9 ps and then to 100 K, and relaxed it. r²SCAN at 500 eV (PAW, Γ point, dipole correction) then relaxed it for up to 12 steps, towards 0.12 eV/Å. Atoms tagged 0 stayed where the potentials put them, and those tagged 2 moved as one body. The undoped stacks' and crystalline oxides' values were calculated beforehand in the DFT code, with the same PAW files. A threshold shift is the vacuum step of a blank, which is the same stack with a layer of HfO₂, less this stack's.", "check_against_measurements": "This method missed its check: for six elements, differences between mean shifts were 0.32 V off, where 0.25 was allowed and predicting no change gives 0.44. That supports a large change's direction, and not its size. The other quantities are unchecked. No measured shift was compared for Pa.", "limits": "There is no silicon channel, gate metal or fixed charge, and the layer was put at the interface by hand. The potentials have no explicit long-range electrostatics. PET-MAD's energies favour large dipoles more than r²SCAN's do, so it probably exaggerates differences between layers. The slab's free faces can set its gap. The melt's height is fixed by an assumed volume for each oxide, which the added thickness mostly repeats.", "note": "This is one small glass. Its step scatters from glass to glass by 0.6 to 1.2 V, depending on the layer, so only the mean of many is a prediction. A state's shares are as the DFT code divides it among the atoms, and another division would give other shares.", "zero_of_the_shifts": "The blank only adds HfO₂ to HfO₂, which should shift nothing, yet its vacuum step lies 0.26 ± 0.05 V from that of the stack with no layer, for an unknown cause. So the zero of these shifts is unsure by about that much, and those from the blank were mostly more negative than the measured ones.", "threshold_shift_of_all_cells_V": {"mean": -0.387, "standard_error": 0.07, "cells": 128, "mean_from_the_stack_with_no_layer": -0.122}, "r2SCAN": {"vacuum_step_hafnia_less_silica_eV": -1.185, "slab_gap_eV": 3.201, "highest_filled_state_shares": {"O": 0.92, "Si": 0.02, "Hf": 0.01, "Pa": 0.03, "La": 0.01}, "lowest_empty_state_shares": {"O": 0.13, "Si": 0.0, "Hf": 0.01, "Pa": 0.84, "La": 0.01}, "threshold_shift_V": 0.015, "largest_force_left_eV_per_angstrom": 0.089, "dopants": {"La": {"effective_coordination_number": 5.16, "oxygen_bond_angstrom": 2.415, "share_of_its_oxygens_on_Si": 0.52, "share_of_its_oxygens_on_Hf": 0.48}, "Pa": {"effective_coordination_number": 5.71, "oxygen_bond_angstrom": 2.207, "share_of_its_oxygens_on_Si": 0.15, "share_of_its_oxygens_on_Hf": 0.7}}, "Si_O_Si_bridges": 42, "oxygens_on_one_Si": 12, "O_O_bonds": 0}, "structure_from_the_learned_potentials": {"cell_angstrom": [10.5, 10.5, 29.0], "elements": "O O O O O Si Si O O O O O O O Si O O Si O O O Si Si Si Si O O Si O O O Si O Si O O O O O O O Si O O O Si O Si O O Si Si O O Si O Si O O Si Si O O O Si O Si O O Si O Si Hf Hf Hf Hf Hf O O O O Hf O O Hf O Hf Hf Hf O O O O Hf O Hf O O O O O O O O O O O O O O O Hf Hf O Hf O Hf O O O Hf O Hf O O O O Hf O Hf O Hf Hf Hf O O O O O O O O O Hf O O O O Pa O O Pa La O Pa La O La O O O O O La Pa O O O", "tags": "111011110011111000011110100010110000011011011000010000010010110001100001212121212122212122111222111222212211211212212212111122111111212212212211111111111111111111111111", "positions_angstrom": [[8.882, 6.45, 16.579], [2.223, 7.385, 10.072], [2.081, 4.712, 9.825], [6.349, 4.383, 5.513], [7.179, 8.487, 9.457], [2.745, 5.939, 10.672], [4.144, 2.299, 11.587], [4.312, 5.733, 10.398], [3.03, 7.819, 5.865], [0.044, 4.913, 8.243], [10.183, 0.403, 9.62], [5.506, 10.35, 10.848], [8.362, 9.156, 11.885], [6.575, 5.514, 11.463], [4.004, 10.005, 11.385], [4.617, 9.996, 6.033], [5.6, 1.878, 5.519], [1.66, 4.864, 8.3], [2.139, 3.711, 7.267], [6.111, 3.664, 9.658], [8.917, 6.796, 11.342], [6.562, 0.833, 11.619], [2.464, 8.718, 9.172], [7.954, 4.515, 5.777], [5.865, 5.274, 10.034], [3.749, 8.804, 8.214], [10.024, 2.492, 7.199], [2.183, 3.877, 5.646], [7.831, 1.157, 10.687], [4.959, 3.397, 7.592], [3.521, 0.865, 12.201], [9.815, 2.127, 13.394], [3.728, 3.622, 5.216], [8.817, 10.15, 5.913], [9.662, 0.844, 5.181], [1.021, 2.878, 5.051], [1.15, 9.013, 8.212], [5.743, 2.236, 11.979], [6.328, 6.234, 8.796], [2.187, 6.271, 7.704], [8.686, 3.291, 13.586], [4.698, 8.252, 13.849], [5.723, 0.973, 7.992], [9.702, 8.37, 9.675], [2.855, 9.841, 10.265], [6.803, 7.678, 8.064], [1.872, 5.429, 5.238], [10.202, 9.527, 8.696], [5.679, 7.827, 6.895], [0.846, 9.388, 12.376], [5.149, 3.364, 5.965], [10.038, 2.383, 5.571], [9.385, 9.998, 7.414], [8.171, 4.303, 7.392], [5.798, 0.552, 6.41], [4.129, 2.116, 9.93], [9.48, 3.697, 8.141], [8.848, 3.365, 5.031], [10.159, 1.899, 11.806], [4.233, 8.568, 6.7], [8.361, 8.174, 10.603], [9.273, 2.973, 9.565], [7.244, 10.468, 6.03], [8.555, 5.945, 5.26], [9.135, 7.288, 5.98], [4.064, 8.719, 12.354], [5.299, 2.457, 8.836], [8.223, 7.359, 7.339], [0.26, 7.228, 6.158], [1.817, 6.752, 6.193], [8.934, 8.699, 5.178], [9.389, 1.58, 10.416], [0.962, 1.25, 23.533], [5.161, 4.859, 19.866], [3.557, 3.0, 22.448], [10.286, 8.46, 19.843], [8.805, 6.5, 22.425], [3.336, 1.201, 18.405], [2.44, 4.748, 22.152], [9.388, 6.498, 20.168], [7.685, 4.751, 22.14], [2.399, 3.086, 18.63], [4.928, 3.004, 23.921], [7.37, 9.994, 23.958], [6.222, 1.248, 23.544], [9.08, 10.044, 20.345], [3.558, 6.502, 22.445], [7.637, 3.013, 18.299], [8.803, 10.0, 22.424], [2.114, 2.997, 23.969], [6.027, 2.315, 17.054], [3.859, 4.557, 18.378], [0.742, 5.289, 15.326], [6.222, 4.75, 23.541], [10.172, 2.999, 23.9], [0.966, 4.747, 23.535], [8.617, 3.056, 16.379], [8.864, 4.641, 18.44], [6.457, 7.955, 17.863], [4.967, 1.256, 21.963], [4.967, 8.25, 21.961], [7.371, 6.5, 23.956], [2.112, 6.5, 23.962], [1.003, 10.189, 19.628], [7.686, 8.249, 22.137], [10.214, 1.253, 21.943], [6.89, 10.426, 15.666], [8.956, 2.96, 20.24], [10.215, 8.254, 21.945], [9.212, 0.719, 14.002], [3.972, 9.291, 14.826], [6.224, 8.247, 23.54], [4.9, 3.89, 16.735], [7.37, 3.001, 23.958], [0.966, 8.251, 23.532], [9.091, 7.58, 13.981], [3.555, 10.003, 22.444], [4.926, 10.003, 23.916], [6.382, 4.871, 17.912], [2.111, 10.0, 23.965], [5.033, 8.186, 19.687], [0.611, 2.06, 17.778], [4.828, 1.221, 19.845], [6.17, 2.889, 19.727], [10.173, 6.501, 23.899], [4.926, 6.501, 23.921], [8.571, 1.163, 18.326], [7.828, 6.473, 18.435], [3.845, 9.932, 20.359], [2.391, 9.73, 18.195], [3.704, 3.002, 20.338], [10.287, 4.551, 19.84], [8.803, 3.001, 22.425], [10.18, 1.271, 19.723], [2.439, 1.252, 22.15], [10.214, 4.748, 21.947], [6.12, 10.255, 19.203], [2.441, 8.254, 22.152], [4.965, 4.754, 21.962], [1.457, 9.768, 16.46], [10.17, 10.006, 23.898], [7.686, 1.249, 22.146], [5.513, 4.234, 14.888], [8.05, 9.479, 14.021], [4.438, 6.65, 13.984], [3.935, 6.519, 20.331], [2.907, 3.407, 16.34], [0.654, 2.433, 14.315], [7.498, 9.835, 17.552], [6.46, 6.487, 19.974], [3.825, 8.442, 18.191], [10.469, 7.701, 16.26], [2.02, 10.283, 14.314], [3.433, 3.507, 12.3], [0.202, 7.578, 12.482], [6.984, 2.152, 14.718], [2.024, 6.003, 12.135], [7.028, 5.916, 13.503], [6.786, 0.352, 13.123], [1.025, 4.666, 18.243], [8.925, 8.3, 18.387], [9.08, 9.298, 15.939], [1.015, 2.888, 20.138], [2.967, 4.862, 14.045], [0.193, 3.594, 16.292], [1.215, 7.885, 14.467], [1.028, 7.942, 18.318], [6.365, 8.231, 13.873]]}, "structure_after_r2SCAN": {"cell_angstrom": [10.5, 10.5, 29.0], "elements": "O O O O O Si Si O O O O O O O Si O O Si O O O Si Si Si Si O O Si O O O Si O Si O O O O O O O Si O O O Si O Si O O Si Si O O Si O Si O O Si Si O O O Si O Si O O Si O Si Hf Hf Hf Hf Hf O O O O Hf O O Hf O Hf Hf Hf O O O O Hf O Hf O O O O O O O O O O O O O O O Hf Hf O Hf O Hf O O O Hf O Hf O O O O Hf O Hf O Hf Hf Hf O O O O O O O O O Hf O O O O Pa O O Pa La O Pa La O La O O O O O La Pa O O O", "tags": "111011110011111000011110100010110000011011011000010000010010110001100001212121212122212122111222111222212211211212212212111122111111212212212211111111111111111111111111", "positions_angstrom": [[9.04, 5.866, 16.264], [2.214, 7.351, 10.063], [2.097, 4.67, 9.808], [6.349, 4.383, 5.513], [7.198, 8.451, 9.467], [2.788, 5.892, 10.63], [4.186, 2.197, 11.561], [4.338, 5.694, 10.319], [3.03, 7.819, 5.865], [0.044, 4.913, 8.243], [10.223, 0.394, 9.606], [5.51, 10.302, 10.651], [8.558, 9.006, 11.82], [6.602, 5.458, 11.392], [4.068, 9.909, 11.294], [4.617, 9.996, 6.033], [5.6, 1.878, 5.519], [1.66, 4.864, 8.3], [2.139, 3.711, 7.267], [6.145, 3.613, 9.635], [8.952, 6.642, 11.188], [6.578, 0.698, 11.492], [2.453, 8.696, 9.156], [7.954, 4.515, 5.777], [5.895, 5.228, 9.979], [3.749, 8.804, 8.214], [10.024, 2.492, 7.199], [2.183, 3.877, 5.646], [7.868, 1.051, 10.616], [4.959, 3.397, 7.592], [3.614, 0.738, 12.181], [9.712, 2.155, 13.304], [3.728, 3.622, 5.216], [8.817, 10.15, 5.913], [9.662, 0.844, 5.181], [1.021, 2.878, 5.051], [1.15, 9.013, 8.212], [5.797, 2.099, 11.941], [6.341, 6.214, 8.757], [2.187, 6.271, 7.704], [8.537, 3.296, 13.445], [4.862, 8.072, 13.682], [5.723, 0.973, 7.992], [9.747, 8.316, 9.626], [2.841, 9.8, 10.262], [6.803, 7.678, 8.064], [1.872, 5.429, 5.238], [10.202, 9.527, 8.696], [5.679, 7.827, 6.895], [0.859, 9.353, 12.299], [5.149, 3.364, 5.965], [10.038, 2.383, 5.571], [9.385, 9.998, 7.414], [8.171, 4.303, 7.392], [5.798, 0.552, 6.41], [4.138, 2.083, 9.91], [9.48, 3.697, 8.141], [8.848, 3.365, 5.031], [10.157, 1.934, 11.752], [4.233, 8.568, 6.7], [8.407, 8.044, 10.53], [9.249, 2.96, 9.549], [7.244, 10.468, 6.03], [8.555, 5.945, 5.26], [9.135, 7.288, 5.98], [4.233, 8.582, 12.193], [5.303, 2.437, 8.818], [8.223, 7.359, 7.339], [0.26, 7.228, 6.158], [1.817, 6.752, 6.193], [8.934, 8.699, 5.178], [9.4, 1.563, 10.372], [0.98, 0.845, 23.212], [5.198, 4.505, 19.59], [3.574, 2.595, 22.128], [10.325, 8.071, 19.533], [8.822, 6.095, 22.104], [3.305, 0.8, 18.084], [2.458, 4.343, 21.832], [9.385, 6.101, 19.854], [7.703, 4.346, 21.82], [2.409, 2.736, 18.239], [4.945, 2.599, 23.601], [7.387, 9.589, 23.638], [6.239, 0.843, 23.224], [9.068, 9.621, 19.975], [3.575, 6.096, 22.125], [7.624, 2.617, 18.094], [8.82, 9.594, 22.103], [2.131, 2.592, 23.649], [5.988, 1.949, 16.856], [3.889, 4.231, 18.123], [0.961, 5.323, 15.39], [6.24, 4.344, 23.221], [10.189, 2.594, 23.579], [0.984, 4.342, 23.214], [8.486, 2.754, 16.147], [8.956, 4.199, 18.151], [6.578, 7.587, 17.625], [4.984, 0.851, 21.642], [4.985, 7.845, 21.641], [7.388, 6.095, 23.635], [2.13, 6.095, 23.641], [1.007, 9.825, 19.331], [7.704, 7.844, 21.817], [10.232, 0.848, 21.623], [6.995, 10.127, 15.502], [8.974, 2.563, 19.952], [10.232, 7.849, 21.624], [9.115, 0.726, 13.858], [4.141, 9.12, 14.663], [6.241, 7.842, 23.219], [4.946, 3.572, 16.514], [7.388, 2.596, 23.637], [0.983, 7.846, 23.212], [9.291, 7.36, 13.826], [3.573, 9.598, 22.124], [4.944, 9.598, 23.596], [6.467, 4.488, 17.706], [2.129, 9.595, 23.645], [5.107, 7.798, 19.374], [0.51, 1.937, 17.457], [4.803, 0.849, 19.518], [6.173, 2.496, 19.498], [10.19, 6.096, 23.579], [4.944, 6.096, 23.601], [8.592, 0.801, 18.042], [7.914, 6.069, 18.152], [3.824, 9.524, 20.009], [2.475, 9.284, 17.992], [3.692, 2.594, 20.001], [10.355, 4.143, 19.583], [8.821, 2.596, 22.104], [10.235, 0.918, 19.387], [2.456, 0.847, 21.829], [10.232, 4.343, 21.626], [6.131, 9.878, 18.912], [2.459, 7.848, 21.831], [4.982, 4.349, 21.642], [1.513, 9.376, 16.262], [10.188, 9.6, 23.578], [7.703, 0.844, 21.826], [5.575, 4.015, 14.707], [8.156, 9.293, 13.875], [4.544, 6.493, 13.84], [3.973, 6.14, 20.03], [3.036, 3.048, 16.099], [0.464, 2.622, 14.258], [7.604, 9.472, 17.363], [6.522, 6.11, 19.687], [3.917, 7.988, 17.871], [10.605, 7.381, 15.956], [2.159, 10.052, 14.188], [3.463, 3.388, 12.275], [0.27, 7.504, 12.242], [6.895, 1.859, 14.51], [2.066, 5.93, 12.082], [7.154, 5.613, 13.442], [6.769, 0.057, 12.938], [1.086, 4.405, 18.035], [9.064, 7.848, 17.982], [9.192, 9.005, 15.727], [1.055, 2.483, 19.841], [2.991, 4.78, 14.002], [-0.14, 3.661, 16.173], [1.325, 7.695, 14.185], [1.13, 7.564, 18.078], [6.522, 8.019, 13.718]]}, "run_times": ["melt and quench of 2 cells with the learned potential PET-MAD, 64 runs (168 atoms): 1,933 to 6,230 s each on 4 vCPUs (AMD EPYC, Intel Xeon).", "r²SCAN relaxation, 128 runs (168 atoms): 371 to 2,107 s each on 16 vCPUs (AMD EPYC, Intel Xeon).", "HSE06 single point, 4 runs (168 atoms): 621 to 896 s each on 16 vCPUs (AMD EPYC, Intel Xeon)."]}